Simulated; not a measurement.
{"material": "Hf0.5Zr0.5O2 with Er on 6.25% of the cation sites and compensating vacancies on 1.56% of the O sites, stress-free", "wanted": "its permittivity, stiffness and piezoelectric constants", "series": ["Hf0.5Zr0.5O2 with 2 X on cation sites and 1 anion vacancy, in a cell of 32 formula units, stress-free: the element X changes", "Fluorite oxides with 2 Er on cation sites and 1 anion vacancy, in a cell of 32 formula units, stress-free: the host changes", "Hf0.5Zr0.5O2 with 2n Er on cation sites and n anion vacancies, in a cell of 32 formula units, stress-free: the number n changes"], "method": "Plane-wave PAW DFT in our DFT code, at 0 K, in a neutral periodic cell of 32 formula units, Hf15Zr15Er2O63, with a smooth cutoff centred at 570 eV (510 in HSE06). Structures were searched with the learned potential PET-MAD, and relaxed on the forces of r²SCAN+rVV10. The cations are in one fixed quasi-random arrangement. Vacancies and guest anions are on the lowest sites that a search of each stress-free phase found. The search for the tetragonal phase leans against forms in which Hf and Zr lose their eighth bond, so such a form can lie lower. The cell's edges are relaxed and its angles held, but for the monoclinic one. The 4f shell of Er is held in the core. Values in r²SCAN, PBEsol, LDA and HSE06 are each relaxed again in that functional, on its own lattice. Gaps are between the last filled and the first empty level on four k-points that include Γ, after a search for lower electronic states. Optical permittivities and Born charges are by perturbation theory, on k-points that our DFT code refines. The ions' harmonic response, the stiffness and the Berry phases are by finite differences on the k-point (¼, ¼, ¼), and in HSE06 on those four points.", "definitions": "Permittivities are relative and at fixed strain, stiffnesses are at fixed field, and piezoelectric constants are the proper ones. All are those of one domain, with no part from moving walls, hopping defects or a change of phase. Axes 1, 2 and 3 are x, y and z, which lie along or near each cell's a, b and c. In the polar phase a is the long axis, and c points along the polarisation as counted from the fluorite structure. The tetragonal phase has a cell like the fluorite's, and its fourfold axis is that of its largest shift, which is usually a. d33f is along c, with the plane across it clamped. A mean is a third of the trace. The effective polar frequency is that at which one vibration with all the Born charges' strength would give the ions' part of the permittivity. The shifts are means along axis 3, for a field or a strain along it, and linearity is tested only there. Coordinations are Hoppe's effective ones.", "known_errors": ["Mean errors of r²SCAN+rVV10 against measurements at room temperature, with marks that were set beforehand: monoclinic and polar fluorites' static permittivity, 17% on 4 values (mark 25%); bulk yttria-stabilised zirconia's static permittivity, 21% on 4 values (mark 20%) and 44% on 1 change with doping, which misses; doped tetragonal and cubic films' static permittivity, 41% on 6 values (mark 25%), which misses; yttria-stabilised zirconia's optical permittivity, 9% on 1 value (mark 10%).", "For HfO2 and its alloys alone, the sizes were off by these amounts: static permittivity −31 to +145% (8 values).", "For ZrO2 and its alloys alone, the sizes were off by these amounts: static permittivity −11 to +27% (6 values); optical permittivity +9% (1 value).", "Laboratories differ by up to about half on these permittivities. Stiffnesses, piezoelectric constants, strained films and uncompensated vacancies weren't checked against measurements.", "Against denser k-meshes, in one or two doped cells, the semilocal permittivities, stiffnesses and e33 moved by 0.2% at most, and the shears' e by under 2%, but the one k-point splits tetragonal HfO2's two equal principal values by up to 6%.", "In 16 polar cells VASP, along our DFT code's patterns of shifts, differed on average by 2.9% in the ions' part of ε33, 3.7% in e33 and 0.6% in C33.", "In 3 doped hafnias, the standard deviation between two or three quasi-random arrangements was 0 to 2% in the monoclinic phase's mean static permittivity, 1 to 5% in the polar one's, 18 to 39% in the tetragonal one's and 7 to 43% in e33.", "In 5 doped zirconias, the standard deviation between two or three quasi-random arrangements was 0 to 1% in the monoclinic phase's mean static permittivity, 1 to 10% in the polar one's, 2 to 7% in the tetragonal one's and 3 to 32% in e33."], "phases": {"polar orthorhombic (Pca2₁)": {"mean_static_permittivity": {"r²SCAN+rVV10": 22.8, "r²SCAN": 23.5, "PBEsol": 24.1, "LDA": 22.7, "HSE06": 22.6}, "static_permittivity_11_22_33": {"r²SCAN+rVV10": [19.8, 24.0, 24.5], "r²SCAN": [20.3, 24.9, 25.2], "PBEsol": [21.0, 25.9, 25.4], "LDA": [19.9, 24.3, 24.0], "HSE06": [19.6, 23.9, 24.5]}, "mean_optical_permittivity": {"r²SCAN+rVV10": 4.83, "r²SCAN": 4.8, "PBEsol": 5.25, "LDA": 5.25, "HSE06": 4.49}, "e33_C_per_m2": {"r²SCAN+rVV10": -1.41, "r²SCAN": -1.23, "PBEsol": -1.31, "LDA": -1.5, "HSE06": -1.19}, "e31_C_per_m2": {"r²SCAN+rVV10": -1.28, "r²SCAN": -1.52, "PBEsol": -1.22, "LDA": -0.89, "HSE06": -1.58}, "e32_C_per_m2": {"r²SCAN+rVV10": -1.56, "r²SCAN": -1.54, "PBEsol": -1.47, "LDA": -1.45, "HSE06": -1.47}, "e15_C_per_m2": {"r²SCAN+rVV10": -0.18, "r²SCAN": -0.24, "PBEsol": -0.18, "LDA": -0.1, "HSE06": -0.25}, "e24_C_per_m2": {"r²SCAN+rVV10": 0.65, "r²SCAN": 0.65, "PBEsol": 0.7, "LDA": 0.72, "HSE06": 0.57}, "d33_pm_per_V": {"r²SCAN+rVV10": -2.4, "r²SCAN": -1.6, "PBEsol": -2.2, "LDA": -3.0, "HSE06": -1.5}, "d31_pm_per_V": {"r²SCAN+rVV10": -1.6, "r²SCAN": -2.8, "PBEsol": -1.6, "LDA": -0.1, "HSE06": -3.2}, "d32_pm_per_V": {"r²SCAN+rVV10": -2.7, "r²SCAN": -2.5, "PBEsol": -2.6, "LDA": -2.6, "HSE06": -2.1}, "d15_pm_per_V": {"r²SCAN+rVV10": -2.1, "r²SCAN": -3.0, "PBEsol": -2.4, "LDA": -1.2, "HSE06": -3.3}, "d24_pm_per_V": {"r²SCAN+rVV10": 7.5, "r²SCAN": 7.6, "PBEsol": 8.6, "LDA": 8.5, "HSE06": 6.5}, "d33f_pm_per_V": {"r²SCAN+rVV10": -3.74, "r²SCAN": -3.24, "PBEsol": -3.59, "LDA": -3.96, "HSE06": -3.02}, "C11_C22_C33_GPa": {"r²SCAN+rVV10": [377, 387, 381], "r²SCAN": [356, 385, 384], "PBEsol": [362, 372, 368], "LDA": [396, 391, 380], "HSE06": [351, 396, 394]}, "C23_C13_C12_GPa": {"r²SCAN+rVV10": [128, 117, 151], "r²SCAN": [127, 109, 141], "PBEsol": [126, 116, 147], "LDA": [135, 133, 167], "HSE06": [129, 105, 138]}, "C44_C55_C66_GPa": {"r²SCAN+rVV10": [87, 83, 119], "r²SCAN": [85, 77, 114], "PBEsol": [81, 78, 113], "LDA": [85, 86, 122], "HSE06": [88, 76, 114]}, "Hill_bulk_and_shear_moduli_GPa": {"r²SCAN+rVV10": [215, 106], "r²SCAN": [208, 103], "PBEsol": [209, 100], "LDA": [226, 106], "HSE06": [209, 104]}, "gap_eV": {"r²SCAN+rVV10": 3.78, "r²SCAN": 3.86, "PBEsol": 3.39, "LDA": 3.35, "HSE06": 4.97}, "lattice_constants_A": {"r²SCAN+rVV10": [5.261, 5.054, 5.089], "r²SCAN": [5.277, 5.065, 5.105], "PBEsol": [5.252, 5.049, 5.083], "LDA": [5.206, 5.011, 5.04], "HSE06": [5.268, 5.061, 5.099]}, "what_explains_them_in_r²SCAN+rVV10": {"volume_per_cation_site_A3": 33.83, "density_g_per_cm3": 8.265, "by_element": {"Er": {"coordination": 6.4, "bond_A": 2.248, "bader_charge_e": 2.2, "mean_born_charge_e": 3.92, "shift_against_O_pm_per_MV_per_cm": 1.02, "shift_against_O_pm_per_percent_of_strain": -1.69}, "Hf": {"coordination": 6.7, "bond_A": 2.131, "bader_charge_e": 2.73, "mean_born_charge_e": 5.22, "shift_against_O_pm_per_MV_per_cm": 0.79, "shift_against_O_pm_per_percent_of_strain": -1.03}, "Zr": {"coordination": 6.6, "bond_A": 2.142, "bader_charge_e": 2.69, "mean_born_charge_e": 5.29, "shift_against_O_pm_per_MV_per_cm": 0.84, "shift_against_O_pm_per_percent_of_strain": -1.04}, "O": {"coordination": 3.4, "bond_A": 2.14, "bader_charge_e": -1.36, "mean_born_charge_e": -2.63}}, "largest_shear_stress_that_the_held_shape_leaves_GPa": 0.6, "anions'_mean_polar_shift_A": 0.273, "vacancies'_and_guest_anions'_sites": [{"what": "anion vacancy", "bonded_sites": ["Er", "Hf", "Zr"], "nearest_dopant_A": 2.0}], "effective_polar_frequency_per_cm": 304, "ions'_part_of_the_permittivity_33": {"linear": 19.7, "between fields of ±1 MV/cm": 19.7}, "with_the_ions_clamped": {"e33_C_per_m2": 0.6, "C33_GPa": 430}, "ions'_part_of_e33_C_per_m2": {"linear": -2.01, "between strains of ±0.5%": -2.01}}, "second_code": {"method": "VASP 6.6.1, in r²SCAN+rVV10 at 600 eV on a shifted 2×2×2 k-mesh, from its own forces, stresses and Berry phases at our DFT code's structure, with the ions free only along our DFT code's patterns of shifts", "ions'_part_of_the_permittivity_33": {"our DFT code": 19.74, "VASP": 19.4}, "e33_C_per_m2": {"our DFT code": -1.41, "VASP": -1.4}, "C33_GPa": {"our DFT code": 381, "VASP": 383}}}, "tetragonal (P4₂/nmc)": {"mean_static_permittivity": {"r²SCAN+rVV10": 46.4, "r²SCAN": 59.1, "PBEsol": 49.3, "LDA": 38.6, "HSE06": 50.3}, "static_permittivity's_principal_values": {"r²SCAN+rVV10": [20.4, 53.9, 64.7], "r²SCAN": [20.3, 66.5, 90.6], "PBEsol": [22.0, 57.2, 68.7], "LDA": [22.7, 43.7, 49.3], "HSE06": [20.6, 58.7, 71.6]}, "mean_optical_permittivity": {"r²SCAN+rVV10": 4.89, "r²SCAN": 4.86, "PBEsol": 5.32, "LDA": 5.35, "HSE06": 4.55}, "Hill_bulk_and_shear_moduli_GPa": {"r²SCAN+rVV10": [200, 72]}, "gap_eV": {"r²SCAN+rVV10": 4.65, "r²SCAN": 4.68, "PBEsol": 4.1, "LDA": 4.04, "HSE06": 5.83}, "lattice_constants_A": {"r²SCAN+rVV10": [5.165, 5.078, 5.086], "r²SCAN": [5.191, 5.091, 5.098], "PBEsol": [5.152, 5.071, 5.079], "LDA": [5.088, 5.03, 5.041], "HSE06": [5.173, 5.082, 5.09]}, "share_of_Hf_and_Zr_with_eight_bonds_of_those_that_vacancies_allow": {"r²SCAN+rVV10": 0.99, "r²SCAN": 0.99, "PBEsol": 0.99, "LDA": 0.99, "HSE06": 0.99}, "what_explains_them_in_r²SCAN+rVV10": {"volume_per_cation_site_A3": 33.36, "density_g_per_cm3": 8.382, "by_element": {"Er": {"coordination": 7.7, "bond_A": 2.307, "bader_charge_e": 2.23, "mean_born_charge_e": 3.97, "shift_against_O_pm_per_MV_per_cm": 1.92}, "Hf": {"coordination": 6.6, "bond_A": 2.138, "bader_charge_e": 2.73, "mean_born_charge_e": 5.28, "shift_against_O_pm_per_MV_per_cm": 2.25}, "Zr": {"coordination": 6.9, "bond_A": 2.162, "bader_charge_e": 2.7, "mean_born_charge_e": 5.39, "shift_against_O_pm_per_MV_per_cm": 2.09}, "O": {"coordination": 3.4, "bond_A": 2.158, "bader_charge_e": -1.36, "mean_born_charge_e": -2.67}}, "largest_shear_stress_that_the_held_shape_leaves_GPa": 0.5, "anions'_mean_tetragonal_shift_along_a_b_c_A": [0.22, 0.01, 0.05], "vacancies'_and_guest_anions'_sites": [{"what": "anion vacancy", "bonded_sites": ["Hf", "Hf", "Zr", "Zr"], "nearest_dopant_A": 4.0}], "effective_polar_frequency_per_cm": 202, "ions'_part_of_the_permittivity_33": {"linear": 53.0, "between fields of ±1 MV/cm": 53.9}}}, "monoclinic (P2₁/c)": {"mean_static_permittivity": {"r²SCAN+rVV10": 18.1, "r²SCAN": 18.5, "PBEsol": 19.0, "LDA": 18.0, "HSE06": 17.8}, "static_permittivity's_principal_values": {"r²SCAN+rVV10": [15.3, 18.7, 20.2], "r²SCAN": [15.7, 19.1, 20.6], "PBEsol": [16.0, 19.6, 21.3], "LDA": [15.2, 18.6, 20.2], "HSE06": [15.4, 18.2, 19.7]}, "mean_optical_permittivity": {"r²SCAN+rVV10": 4.65, "r²SCAN": 4.62, "PBEsol": 5.03, "LDA": 5.05, "HSE06": 4.32}, "Hill_bulk_and_shear_moduli_GPa": {"r²SCAN+rVV10": [191, 93]}, "gap_eV": {"r²SCAN+rVV10": 4.11, "r²SCAN": 4.17, "PBEsol": 3.67, "LDA": 3.61, "HSE06": 5.31}, "lattice_constants_A": {"r²SCAN+rVV10": [5.307, 5.145, 5.208], "r²SCAN": [5.334, 5.166, 5.208], "PBEsol": [5.307, 5.144, 5.198], "LDA": [5.253, 5.099, 5.164], "HSE06": [5.332, 5.169, 5.195]}, "what_explains_them_in_r²SCAN+rVV10": {"angles_deg": [90.0, 90.0, 99.2], "volume_per_cation_site_A3": 35.09, "density_g_per_cm3": 7.969, "by_element": {"Er": {"coordination": 6.8, "bond_A": 2.259, "bader_charge_e": 2.21, "mean_born_charge_e": 3.87, "shift_against_O_pm_per_MV_per_cm": 0.51}, "Hf": {"coordination": 6.6, "bond_A": 2.123, "bader_charge_e": 2.72, "mean_born_charge_e": 5.14, "shift_against_O_pm_per_MV_per_cm": 0.53}, "Zr": {"coordination": 6.6, "bond_A": 2.137, "bader_charge_e": 2.68, "mean_born_charge_e": 5.23, "shift_against_O_pm_per_MV_per_cm": 0.53}, "O": {"coordination": 3.4, "bond_A": 2.137, "bader_charge_e": -1.36, "mean_born_charge_e": -2.59}}, "largest_shear_stress_that_the_held_shape_leaves_GPa": 0.4, "vacancies'_and_guest_anions'_sites": [{"what": "anion vacancy", "bonded_sites": ["Hf", "Hf", "Zr"], "nearest_dopant_A": 3.6}], "effective_polar_frequency_per_cm": 345, "ions'_part_of_the_permittivity_33": {"linear": 14.0, "between fields of ±1 MV/cm": 14.0}}}}, "changes": {"from": "Hf0.5Zr0.5O2, stress-free", "the polar phase's mean static permittivity": {"r²SCAN+rVV10": -0.1, "r²SCAN": -0.1, "PBEsol": -0.1, "LDA": 0.0, "HSE06": -0.1, "methods_agree_on_the_sign": "too close to tell"}, "the polar phase's e33, in C/m²": {"r²SCAN+rVV10": 0.11, "r²SCAN": 0.14, "PBEsol": 0.13, "LDA": 0.11, "HSE06": 0.16, "methods_agree_on_the_sign": "yes"}, "the polar phase's d33 with its plane clamped, in pm/V": {"r²SCAN+rVV10": 0.14, "r²SCAN": 0.24, "PBEsol": 0.23, "LDA": 0.2, "HSE06": 0.3, "methods_agree_on_the_sign": "yes"}, "the tetragonal phase's mean static permittivity": {"r²SCAN+rVV10": -13.8, "r²SCAN": -18.2, "PBEsol": -14.1, "LDA": -7.6, "HSE06": -12.6, "methods_agree_on_the_sign": "yes"}, "the monoclinic phase's mean static permittivity": {"r²SCAN+rVV10": -0.4, "r²SCAN": -0.3, "PBEsol": -0.4, "LDA": -0.5, "HSE06": -0.3, "methods_agree_on_the_sign": "yes"}}, "r²SCAN+rVV10_structure_of_the_polar_phase": {"cell_A": [[10.521, 0.0, 0.0], [0.0, 10.109, 0.0], [0.0, 0.0, 10.178]], "fractional_positions": {"Er": "0.9877 0.9946 0.9979; 0.7665 0.4844 0.7421", "Hf": "0.9843 0.9902 0.5016; 0.0188 0.7589 0.2503; 0.9846 0.4907 0.4968; 0.0157 0.2582 0.7500; 0.7355 0.7588 0.4982; 0.7340 0.2559 0.4980; 0.4983 0.7633 0.7406; 0.5145 0.7586 0.2487; 0.4860 0.4904 0.0032; 0.4866 0.4882 0.5035; 0.5160 0.2570 0.7514; 0.2664 0.9909 0.2482; 0.2346 0.7575 0.0000; 0.2325 0.7582 0.4979; 0.2332 0.2614 0.0032", "Zr": "0.0166 0.7559 0.7497; 0.9851 0.4911 0.0001; 0.0173 0.2591 0.2498; 0.7655 0.9885 0.7469; 0.7679 0.9942 0.2554; 0.7407 0.7673 0.0178; 0.7658 0.4919 0.2512; 0.7353 0.2584 0.0018; 0.4840 0.9920 0.9971; 0.4838 0.9938 0.4974; 0.5149 0.2590 0.2500; 0.2597 0.9931 0.7502; 0.2674 0.4888 0.7507; 0.2677 0.4926 0.2520; 0.2336 0.2571 0.4999", "O": "0.8579 0.8488 0.8728; 0.8829 0.8518 0.6240; 0.8691 0.8545 0.3780; 0.8803 0.8515 0.1334; 0.9301 0.5951 0.8241; 0.8235 0.5922 0.5564; 0.9374 0.5883 0.3141; 0.8127 0.5882 0.0630; 0.8733 0.3447 0.8766; 0.8853 0.3510 0.6208; 0.8652 0.3558 0.3752; 0.8841 0.3599 0.1267; 0.9307 0.0870 0.8019; 0.8128 0.0839 0.5623; 0.9358 0.0902 0.3228; 0.8118 0.0944 0.0790; 0.6145 0.8592 0.8734; 0.6288 0.8891 0.6247; 0.6150 0.8908 0.3757; 0.6322 0.8997 0.1274; 0.5829 0.6459 0.5941; 0.6844 0.6628 0.3197; 0.5717 0.6575 0.0725; 0.6141 0.3916 0.8768; 0.6283 0.3816 0.6198; 0.6171 0.3956 0.3750; 0.6331 0.3938 0.1260; 0.6779 0.1502 0.8258; 0.5670 0.1545 0.5732; 0.6810 0.1602 0.3229; 0.5626 0.1605 0.0697; 0.3619 0.8557 0.8714; 0.3786 0.8567 0.6192; 0.3646 0.8545 0.3709; 0.3867 0.8555 0.1213; 0.4480 0.5917 0.8254; 0.3265 0.5962 0.5757; 0.4370 0.5930 0.3271; 0.3213 0.5924 0.0725; 0.3678 0.3554 0.8755; 0.3847 0.3548 0.6258; 0.3685 0.3577 0.3772; 0.3829 0.3560 0.1256; 0.4335 0.0857 0.8162; 0.3156 0.0903 0.5696; 0.4335 0.0894 0.3187; 0.3168 0.0889 0.0679; 0.1198 0.8856 0.8697; 0.1325 0.8933 0.6213; 0.1165 0.8949 0.3750; 0.1403 0.8882 0.1283; 0.1873 0.6542 0.8224; 0.0722 0.6556 0.5700; 0.1844 0.6596 0.3223; 0.0666 0.6615 0.0698; 0.1185 0.3935 0.8754; 0.1343 0.3941 0.6259; 0.1177 0.3943 0.3753; 0.1365 0.4011 0.1259; 0.1803 0.1583 0.8257; 0.0671 0.1585 0.5701; 0.1862 0.1593 0.3197; 0.0714 0.1716 0.0750"}}, "run_times": ["one phase's search with PET-MAD, and its r²SCAN+rVV10 relaxations in our DFT code, 6 runs (95 atoms): 651 to 2,450 s each on 8 vCPUs (AMD EPYC).", "r²SCAN+rVV10 relaxations and responses to fields and strains, for 3 phases, in our DFT code (95 atoms): 2,469 s on 16 vCPUs (AMD EPYC).", "the phases relaxed again in r²SCAN, in our DFT code, with steps from PET-MAD (95 atoms): 233 s on 8 vCPUs (AMD EPYC).", "r²SCAN relaxations and responses to fields and strains, for 3 phases, in our DFT code (95 atoms): 2,215 s on 16 vCPUs (AMD EPYC).", "the phases relaxed again in PBEsol, in our DFT code, with steps from PET-MAD (95 atoms): 180 s on 8 vCPUs (AMD EPYC).", "PBEsol relaxations and responses to fields and strains, for 3 phases, in our DFT code (95 atoms): 2,006 s on 16 vCPUs (AMD EPYC).", "the phases relaxed again in LDA, in our DFT code, with steps from PET-MAD (95 atoms): 232 s on 8 vCPUs (AMD EPYC).", "LDA relaxations and responses to fields and strains, for 3 phases, in our DFT code (95 atoms): 1,595 s on 16 vCPUs (AMD EPYC).", "HSE06 relaxations and responses to fields and strains, for 3 phases, in our DFT code (95 atoms): 476 s on one H200."]}